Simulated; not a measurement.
{"title": "A matched pair for the selective deposition of Ru: RuCpEt(CO)₂, with SiMe₂(NMe₂)₂ as the inhibitor, on TiN(100) and on SiO₂", "precursor": "RuCpEt(CO)₂ [dicarbonyl(cyclopentadienyl)(ethyl)ruthenium]", "inhibitor": "SiMe₂(NMe₂)₂ [bis(dimethylamino)dimethylsilane]", "co-reactant": "H₂ [hydrogen]", "series": ["Selective deposition: each precursor, after SiMe₂(NMe₂)₂ [bis(dimethylamino)dimethylsilane], on two surfaces. The first is bare TiN(100), and the second is amorphous SiO₂ with 4.1 OH per nm²", "Selective deposition: RuCpEt(CO)₂ [dicarbonyl(cyclopentadienyl)(ethyl)ruthenium], after each inhibitor, on two surfaces. The first is bare TiN(100), and the second is amorphous SiO₂ with 4.1 OH per nm²"], "method": "Plane-wave PAW DFT, on periodic slabs. Learned potentials quenched any glass and proposed the poses and paths, and r²SCAN+rVV10 refined the lowest, so it gives the structures, bond lengths and charges. The other functionals' energies are single points on those structures, with hybrids only where the slab has a gap. A lower pose or path may exist, and only a few sorts of first reaction were searched. On a layer those were up to three sorts at what is left of the surface, and one attack on the inhibitor.", "known_errors": "Such calculations failed our test of whether they predict a measured selectivity. A kinetic rule, which we fixed beforehand, turned their energies into a call of growth on one surface, on the other, or with no selectivity. It was right for 22 of 50 published cases (44%), where always saying “no selectivity” is right for 25. Of the 25 selective cases it got 6 and had 3 backwards, and it called 9 of the other 25 selective. Where all the functionals agreed it was right for 19 of 38. On 24 further cases it got 11, as does that same guess. This tests the slabs, the energies and that rule together, and says nothing of any one energy's accuracy. The simpler comparisons of rates that are given here weren't tested themselves, and neither they nor the methods' agreement should be read as a forecast of whether or where a film grows. Each surface is one small, ideal patch, which is taken to stay as it is. A rate is that of the most reactive site that was found, however scarce, so a face with few such sites can seem as reactive as one with many. Steps, grain boundaries, dirt, later reactions, the precursor's decomposition in the gas and the growth of nuclei are left out, so a ratio of first steps' rates isn't a film's selectivity. This method's transition states missed our check against measurements: r²SCAN+rVV10 put 18 of 19, mostly of small molecules on silicon and metals, lower against the gas than experiments do, and was off by 0.38 eV on average (76% of their mean size, or 3.7 decades in a rate at 250 °C), and rev-vdW-DF2 by 0.30 eV (59%). A second check judged r²SCAN+rVV10's mean errors by pass marks that we fixed beforehand. Its measurements are mostly of small molecules, and its desorptions mostly of weakly bound ones, near 200 K. The 55 free-energy barriers to desorption from metals were 22% off, mostly too high, which passes, but is no better than guessing one value for all (rev-vdW-DF2 was 30% off, mostly too low, and misses). Without Au and Ag r²SCAN+rVV10's error is 32%, which would miss. The 31 on bare oxides and graphite were 18% off, which passes (rev-vdW-DF2 was 29% off, and misses). The 20 prefactors of desorption were 1.5 decades off, mostly too high, which only just passes, but is no better than guessing one value for all. The 16 free-energy barriers to a first reaction on metals were 26% off, mostly too low, which misses (rev-vdW-DF2 was 26% off, mostly too low, and misses). The 14 free-energy barriers to a layer's decomposition on metals were 51% off, mostly too high, which misses, and is no better than guessing one value for all (rev-vdW-DF2 was 50% off, and misses). The worst was four times too high, in a perfect layer that left its fragments no free site, and 3 more layers gave no value. The 10 chances that a precursor reacts at a collision were 4.2 decades off, too high in 8, which misses, and is no better than guessing one value for all (rev-vdW-DF2 was 4.0 decades off, too high in 8, and misses). About half of those references are our estimates from the dose that saturates a face, whereas the calculation is for its best site. The 12 chances that H₂ or CH₄ reacts at a collision with a metal were 1.6 decades off, too high in 12, which passes (rev-vdW-DF2 was 1.0 decades off, too high in 10, and passes). The 43 full layers' densities were 27% off, which misses. On metals the outcome was right for 42 of 43 molecules that react on heating, and 18 of 27 that leave whole, which misses. Another 5 of its slowest cases hadn't ended. No rate was checked for a precursor of Mo, Ru or Hf, on a native oxide, or for any precursor on a layer. The SiO₂ slab isn't in its lowest form. The values here count from the slab as it was prepared, unless they say otherwise.", "definitions": "Energies are electronic ones, in eV, with no zero-point term. A binding energy, a top and a reaction energy count from the surface and the molecule apart, and are negative where they lie lower. A reaction's top is its highest saddle, or what stands in for one, and its products may lie higher still. Its barrier is that top above the whole molecule's bound state, as it's given. No barrier was searched between that state and the gas or a path's start, so the desorption barrier is taken as the binding's size. A reaction's values are those of the site where its path was followed, and its product may lie lower at another. A table of the fastest reaction's rates takes each method's own fastest at each temperature. But on a layer each reaction's way in from the gas was followed too, and gives the top where it's the harder step. A layer's loss counts from the intact layer, with any co-reactant apart. It's that of one of the better-held molecules, so a weaker one may go sooner, and the last ones later. A method that has no value for it is given r²SCAN+rVV10's in the fates. Those and the uptakes are a freshly dosed layer's, before any co-reactant. A star marks what is bound to the surface, and ·H a molecule or ligand that has taken up a hydrogen.", "rates": {"about": "Rates are by transition-state theory, from each named method's energies on r²SCAN+rVV10's structures, with a value for each temperature. The spread is the range of the methods' logarithms. rev-vdW-DF2 and optB88-vdW are close kin, so their agreement shows little. Gases are ideal, with their translation, rigid rotation, symmetry number and spin. Calculated vibrations are r²SCAN+rVV10's harmonic ones, of the whole molecule and of the surface's light atoms that it engages. A small imaginary one counts as real, and any under 50 cm⁻¹ is raised to that. Estimated vibrations come from a rule of ours, which turns a gas's rigid motions into soft vibrations and is fitted to calculated ones, so their prefactors are only typical ones. On 919 calculated states, most of them outside that fit, it misses the free energy's thermal part by 12% on average (about 13-fold in a rate at 280 °C), and by far more with bulky ligands, so it's shifted to match a like calculated state where there is one. For a bulky precursor that is bonded or reacting on an insulator's layer, that shift instead comes from fits of ours to how tightly its structure is held, made on about 4,000 calculated states. With each face left out in turn, they miss those states' thermal part by 5% on average (about threefold in a rate at 250 °C). They're less sure in the most crowded states, and at a top that is no saddle. On a conductor's layer the same fits are used, and are less sure, since they were made on insulators. They're corrected there by half of their mean miss on the clean face, for that precursor or else for others. Every site is taken to cover 0.2 nm², to match the calculated one, to ignore its neighbours and to trap each molecule that strikes it while it's empty. Desorption follows from that by detailed balance. “At once” marks a constant over kT/h, about 10¹³ s⁻¹, where this theory fails and no spread is given. A reaction's rate is how fast an unreacted site is converted for good, if that were its only reaction. A product can fall back until its by-product leaves, or until a further step uses it up, which is assumed to take a second. Only the time that a site spends unreacted is counted, so a rate can exceed that step's. A layer's group that leaves as a molecule counts as lost only once it's in the gas. An H atom that splits off an arriving molecule on a metal is assumed not to return. The rate includes the wait for a molecule, so it can't exceed the collisions, and methods that all reach that limit may still differ on the barrier. Tunnelling, other conformers and a weakly bound molecule's free gliding are left out, so the spread isn't the whole error. These are single steps on an ideal face, and not rates of growth.", "celsius": [150, 250, 350], "pressures_Pa": {"inhibitor": 100, "co-reactant": 100}}, "surfaces": {"TiN(100)": {"is": "bare TiN(100)", "work_function_eV": {"r²SCAN+rVV10": 2.79}}, "SiO₂": {"is": "amorphous SiO₂ with 4.1 OH per nm²", "note": "This is one patch of 1.5 nm² of one glass, whose sites differ from each other and from other patches'. It has strained small rings, and hollows about 5 Å deep.", "slab's_band_edges_from_the_vacuum_eV": {"r²SCAN+rVV10": {"highest_filled": -8.15, "lowest_empty": -1.93}, "HSE06-D3(BJ)": {"highest_filled": -9.09, "lowest_empty": -1.75}}}}, "precursor_on_the_clean_surfaces": {"TiN(100)": {"cell": "1.16 nm², 104 atoms before the gas, 3×3 k-points and 540 eV", "whole_molecule": {"held_by": "4 bonds between its C and the face's Ti and 2 bonds between its O and the face's Ti", "shortest_distances_Å": {"its C to the face's Ti": 2.24, "its O to the face's Ti": 2.13}, "its_most_stretched_bond": "C–O, by 7%", "bader_charge_of_the_bound_molecule_e": -1.21, "binding_energy_eV": {"r²SCAN+rVV10": -1.76, "rev-vdW-DF2": -1.28, "optB88-vdW": -1.52, "spread": "0.48 eV (27%)"}, "vibrations": "calculated", "desorption": {"log10_prefactor_per_second_at_250_C": 19.5, "log10_rate_constant_per_second": {"r²SCAN+rVV10": [-1.1, 2.9, 5.5], "rev-vdW-DF2": [4.6, 7.5, 9.4], "optB88-vdW": [5.1, 7.4]}}}, "fastest_reaction_by_r²SCAN+rVV10_at_250_C": {"equation": "RuCpEt(CO)₂ → Ru(C₅H₅)(CO)₂* + Et*", "doubts": ["Some of these results are doubtful; see the notes after them."], "sort": "scission of its Ru–Et bond", "lengths_at_its_top_Å": {"Ru–C, parting": 2.69}, "bader_charge_of_the_gas's_atoms_at_its_end_e": -1.23, "barrier_eV": {"r²SCAN+rVV10": 1.43, "rev-vdW-DF2": 1.22, "optB88-vdW": 1.23, "spread": "0.21 eV (15%)"}, "top_eV": {"r²SCAN+rVV10": -0.33, "rev-vdW-DF2": -0.06, "optB88-vdW": -0.29, "spread": "0.27 eV (82%)"}, "reaction_energy_eV": {"r²SCAN+rVV10": -2.45, "rev-vdW-DF2": -1.82, "optB88-vdW": -2.15, "spread": "0.63 eV (26%)"}, "vibrations": "calculated", "log10_prefactor_per_second_at_250_C": 15.3, "notes_on_the_results": {"doubts": ["Its reaction energy is that of a lower form of the product, to which no way was calculated."]}}, "log10_rate_of_the_fastest_reaction_per_site_per_second": {"rev-vdW-DF2": [0.1, 0.1, -0.3], "optB88-vdW": [0.6, 2.4, 1.9]}, "other_reactions": [{"equation": "RuCpEt(CO)₂ → RuC₉H₁₀O₂*, with new covalent bonds", "doubts": ["Some of these results are doubtful; see the notes after them."], "r²SCAN+rVV10": {"reaction_energy_eV": -1.43}, "notes_on_the_results": {"doubts": ["At 250 °C its product mostly falls back.", "Its saddle is very loose, or another motion's."]}}, {"equation": "RuCpEt(CO)₂ → Ru(C₅H₅)Et(CO)* + CO*", "doubts": ["Some of these results are doubtful; see the notes after them."], "r²SCAN+rVV10": {"reaction_energy_eV": -1.26}, "notes_on_the_results": {"doubts": ["At 250 °C its product mostly falls back.", "Its reaction energy is that of a lower form of the product, to which no way was calculated."]}}, {"equation": "RuCpEt(CO)₂ → C₉H₉O₂Ru* + H*, by C–H scission, with the H going to the face's N", "r²SCAN+rVV10": {"reaction_energy_eV": -0.49}, "notes_on_the_results": {"doubts": ["At 250 °C its product mostly falls back."]}}]}, "SiO₂": {"cell": "1.45 nm², 101 atoms before the gas, 1×1 k-points and 540 eV", "doubts": ["Some of these results are doubtful; see the notes after them."], "whole_molecule": {"held_by": "2 hydrogen bonds between its O and the face's H", "shortest_distances_Å": {"its O to the face's H": 1.78}, "bader_charge_of_the_bound_molecule_e": 0.03, "binding_energy_eV": {"r²SCAN+rVV10": -1.08, "rev-vdW-DF2": -0.96, "optB88-vdW": -1.32, "HSE06-D3(BJ)": -1.16, "ωB97M-V": -1.03, "spread": "0.36 eV (33%)"}, "vibrations": "calculated", "desorption": {"log10_prefactor_per_second_at_250_C": 19.2, "log10_rate_constant_per_second": {"r²SCAN+rVV10": [7.8, 11.4], "rev-vdW-DF2": [9.1, 11.1, 12.4], "optB88-vdW": [4.9, 7.6, 9.5], "HSE06-D3(BJ)": [6.8, 9.2, 10.8], "ωB97M-V": [8.3, 10.4, 11.8]}}}, "fastest_reaction_by_r²SCAN+rVV10_at_250_C": {"equation": "O–H* + RuCpEt(CO)₂ → O–Ru(C₅H₅)(CO)₂* + C₂H₆", "doubts": ["Its top is the highest structure on the lowest way through all that DFT's search calculated, and may be no true saddle.", "Some of these results are doubtful; see the notes after them."], "sort": "exchange of its Et with the face's O–H", "lengths_at_its_top_Å": {"O–H, parting": 1.42, "Ru–C, parting": 2.34, "H–C, forming": 1.39, "Ru–O, forming": 3.1}, "barrier_eV": {"r²SCAN+rVV10": 1.19, "rev-vdW-DF2": 1.11, "optB88-vdW": 1.16, "HSE06-D3(BJ)": 1.22, "ωB97M-V": 1.09, "spread": "0.13 eV (11%)"}, "top_eV": {"r²SCAN+rVV10": 0.11, "rev-vdW-DF2": 0.14, "optB88-vdW": -0.16, "HSE06-D3(BJ)": 0.06, "ωB97M-V": 0.06, "spread": "0.30 eV (273%)"}, "reaction_energy_with_the_by_product_in_the_gas_eV": {"r²SCAN+rVV10": -1.17, "rev-vdW-DF2": -1.12, "optB88-vdW": -1.42, "HSE06-D3(BJ)": -1.27, "ωB97M-V": -1.4, "spread": "0.30 eV (26%)"}, "desorption_barrier_of_the_by_product_eV": {"r²SCAN+rVV10": 0.19, "rev-vdW-DF2": 0.16, "optB88-vdW": 0.24, "HSE06-D3(BJ)": 0.19, "ωB97M-V": 0.19, "spread": "0.08 eV (42%)"}, "vibrations": "calculated", "log10_prefactor_per_second_at_250_C": 14.1, "notes_on_the_results": {"doubts": ["An approximate top stands in for its transition state, so its rate is rough."]}}, "log10_rate_of_the_fastest_reaction_per_site_per_second": {"r²SCAN+rVV10": [-2.1, -2.0, -1.8], "rev-vdW-DF2": [-2.5, -2.2, -2.0], "optB88-vdW": [1.0, 0.6, 0.4], "HSE06-D3(BJ)": [-1.4], "ωB97M-V": [-1.4, -1.4]}, "other_reactions": [{"equation": "O–H* + RuCpEt(CO)₂ → O–RuEt(CO)₂* + CpH", "doubts": ["Some of these results are doubtful; see the notes after them."], "r²SCAN+rVV10": {"reaction_energy_with_the_by_product_in_the_gas_eV": 1.08, "the_same_with_the_product_settled_to_a_lower_form_which_the_rates_do_not_use_eV": 0.85}, "notes_on_the_results": {"doubts": ["Its rate has the by-product leave before the product takes its settled form, which has more bonds to the face. If the two go together, the reaction may last more readily than its rate says, by up to 2.1 decades in r²SCAN+rVV10 at 250 °C."]}}, {"equation": "RuCpEt(CO)₂ → Ru(C₅H₅)Et(CO)* + CO", "r²SCAN+rVV10": {"reaction_energy_with_the_by_product_in_the_gas_eV": 1.46, "the_same_with_the_product_settled_to_a_lower_form_which_the_rates_do_not_use_eV": 1.31}}], "notes_on_the_results": {"doubts": ["D3's coefficients for Ru switch near these structures, by a step of about 0.08 eV for each such atom, so HSE06-D3(BJ)'s values are less sure."]}}}, "inhibitor_on_the_clean_surfaces": {"TiN(100)": {"cell": "1.16 nm², 104 atoms before the gas, 3×3 k-points and 510 eV", "whole_molecule": {"held_by": "2 bonds between its N and the face's Ti", "shortest_distances_Å": {"its N to the face's Ti": 2.5}, "its_most_stretched_bond": "Si–N, by 4%", "bader_charge_of_the_bound_molecule_e": -0.07, "binding_energy_eV": {"r²SCAN+rVV10": -1.43, "rev-vdW-DF2": -1.17, "optB88-vdW": -1.4, "spread": "0.26 eV (18%)"}, "vibrations": "calculated", "desorption": {"log10_prefactor_per_second_at_250_C": 20.5, "log10_rate_constant_per_second": {"r²SCAN+rVV10": [4.8, 7.8, 9.8], "rev-vdW-DF2": [7.9, 10.3, 11.9], "optB88-vdW": [5.2, 8.2, 10.1], "spread": [3.1, 2.5, 2.1]}}}, "fastest_reaction_by_r²SCAN+rVV10_at_250_C": {"equation": "SiMe₂(NMe₂)₂ → SiMe₂(NMe₂)* + NMe₂*", "doubts": ["Some of these results are doubtful; see the notes after them."], "sort": "scission of its Si–NMe₂ bond", "lengths_at_its_top_Å": {"Si–N, parting": 2.28}, "bader_charge_of_the_gas's_atoms_at_its_end_e": 0.17, "barrier_eV": {"r²SCAN+rVV10": 0.98, "rev-vdW-DF2": 0.99, "optB88-vdW": 1.02, "spread": "0.04 eV (4%)"}, "top_eV": {"r²SCAN+rVV10": -0.45, "rev-vdW-DF2": -0.18, "optB88-vdW": -0.37, "spread": "0.27 eV (60%)"}, "reaction_energy_eV": {"r²SCAN+rVV10": -1.52, "rev-vdW-DF2": -1.19, "optB88-vdW": -1.42, "spread": "0.33 eV (22%)"}, "vibrations": "calculated", "log10_prefactor_per_second_at_250_C": 11.1, "notes_on_the_results": {"doubts": ["Its reaction energy is that of a lower form of the product, to which no way was calculated."]}}, "log10_rate_of_the_fastest_reaction_per_site_per_second": {"r²SCAN+rVV10": [-0.4, -0.8, -2.6], "rev-vdW-DF2": [-2.9, -3.6, -5.2], "optB88-vdW": [-1.0, -1.6, -3.3], "spread": [2.5, 2.8, 2.6]}, "other_reactions": [{"equation": "SiMe₂(NMe₂)₂ → C₆H₁₇N₂Si* + H*, by C–H scission, with the H going to the face's N", "r²SCAN+rVV10": {"reaction_energy_eV": -0.26}, "notes_on_the_results": {"doubts": ["At 250 °C its product mostly falls back."]}}, {"equation": "SiMe₂(NMe₂)₂ → C₆H₁₇N₂Si* + H*, by C–H scission, on the face's metal atoms", "r²SCAN+rVV10": {"reaction_energy_eV": -1.25}}]}, "SiO₂": {"cell": "1.45 nm², 101 atoms before the gas, 1×1 k-points and 540 eV", "whole_molecule": {"held_by": "2 hydrogen bonds between its N and the face's H", "shortest_distances_Å": {"its N to the face's H": 1.6}, "bader_charge_of_the_bound_molecule_e": 0.17, "binding_energy_eV": {"r²SCAN+rVV10": -1.3, "rev-vdW-DF2": -1.23, "optB88-vdW": -1.45, "HSE06-D3(BJ)": -1.28, "ωB97M-V": -1.21, "spread": "0.24 eV (18%)"}, "vibrations": "calculated", "desorption": {"log10_prefactor_per_second_at_250_C": 20.2, "log10_rate_constant_per_second": {"r²SCAN+rVV10": [5.7, 8.5, 10.3], "rev-vdW-DF2": [6.5, 9.1, 10.9], "optB88-vdW": [3.9, 7.0, 9.1], "HSE06-D3(BJ)": [5.9, 8.6, 10.4], "ωB97M-V": [6.7, 9.3, 11.0], "spread": [2.8, 1.9]}}}, "fastest_reaction_by_r²SCAN+rVV10_at_250_C": {"equation": "O–H* + SiMe₂(NMe₂)₂ → O–SiMe₂(NMe₂)* + HNMe₂", "sort": "exchange of its NMe₂ with the face's O–H", "lengths_at_its_top_Å": {"O–H, parting": 1.95, "H–N, forming": 1.02, "Si–O, forming": 2.2}, "barrier_eV": {"r²SCAN+rVV10": 0.5, "rev-vdW-DF2": 0.55, "optB88-vdW": 0.45, "HSE06-D3(BJ)": 0.6, "ωB97M-V": 0.35, "spread": "0.25 eV (50%)"}, "top_eV": {"r²SCAN+rVV10": -0.8, "rev-vdW-DF2": -0.68, "optB88-vdW": -0.99, "HSE06-D3(BJ)": -0.69, "ωB97M-V": -0.86, "spread": "0.31 eV (39%)"}, "desorption_barrier_of_the_by_product_eV": {"r²SCAN+rVV10": 0.41, "rev-vdW-DF2": 0.37, "optB88-vdW": 0.54, "HSE06-D3(BJ)": 0.41, "ωB97M-V": 0.45, "spread": "0.17 eV (41%)"}, "vibrations": "calculated", "log10_prefactor_per_second_at_250_C": 11.3}, "log10_rate_of_the_fastest_reaction_per_site_per_second": {"r²SCAN+rVV10": [3.6, 1.4], "rev-vdW-DF2": [1.2, 0.4], "optB88-vdW": [4.6, 4.1, 2.9], "HSE06-D3(BJ)": [1.2, 0.4], "ωB97M-V": [4.4, 2.9, 1.8]}}}, "inhibitor_layers": {"TiN(100)": {"form": "a layer of SiC₄H₁₂N and C₂H₆N from SiMe₂(NMe₂)₂, held by Si–N and N–Ti bonds (SiMe₂(NMe₂)₂ → SiC₄H₁₂N* + C₂H₆N*)", "molecules_in_the_cell": 2, "molecules_per_nm2": 1.1, "height_Å": 4.0, "bonds_to_the_face_of_its_largest_fragment": {"Si–N": {"for_each_molecule": 1.0, "mean_Å": 1.73}, "N–Ti": {"for_each_molecule": 1.0, "mean_Å": 2.36}}, "share_of_the_face_hidden_from_above": 0.72, "widest_opening_from_above_Å": 2.9, "widest_opening_with_one_missing_Å": 9.0, "energy_of_adding_the_first_eV": {"r²SCAN+rVV10": -1.53, "rev-vdW-DF2": -1.19, "optB88-vdW": -1.41, "spread": "0.34 eV (22%)"}, "loss_by_heat": {"equation": "C₄H₁₂NSi* → CH₃* + C₃H₉NSi*", "doubts": ["Only the scission of one of each molecule's Si–C bonds was searched. Its other bonds may part far sooner.", "Some of these results are doubtful; see the notes after them."], "top_eV": {"r²SCAN+rVV10": 1.71, "rev-vdW-DF2": 1.73, "optB88-vdW": 1.75, "spread": "0.04 eV (2%)"}, "reaction_energy_eV": {"r²SCAN+rVV10": 1.44, "rev-vdW-DF2": 1.49, "optB88-vdW": 1.44, "spread": "0.05 eV (3%)"}, "vibrations": "calculated and estimated", "log10_rate_of_crossing_its_top_per_molecule_per_second": {"r²SCAN+rVV10": [-7.1, -3.3, -0.7], "rev-vdW-DF2": [-7.4, -3.5, -0.9], "optB88-vdW": [-7.6, -3.6, -1.0], "spread": [0.5, 0.3, 0.3]}, "notes_on_the_results": {"doubts": ["By r²SCAN+rVV10 at 250 °C its product mostly falls back, so its rate of crossing is an upper limit on its decomposing by this path.", "In C₄H₁₂NSi* → CH₃* + C₃H₉NSi* nothing was followed to the gas. Its products lie where the path ended, which may be far above their lowest places. So the molecule may decompose nearly as fast as it crosses that top."]}}, "loss_by_H₂": {"equation": "C₄H₁₂NSi* + H₂ → C₄H₁₃NSi + H*", "top_eV": {"rev-vdW-DF2": 2.22, "optB88-vdW": 2.23}, "reaction_energy_with_the_by_product_in_the_gas_eV": {"r²SCAN+rVV10": 2.09, "rev-vdW-DF2": 1.86, "optB88-vdW": 2.05, "spread": "0.23 eV (11%)"}, "vibrations": "calculated", "log10_rate_per_molecule_per_second": {"r²SCAN+rVV10": [-24.6, -19.1, -15.4], "rev-vdW-DF2": [-23.7, -18.4, -14.8], "optB88-vdW": [-23.7, -18.4, -14.8], "spread": [0.9, 0.7, 0.6]}, "notes_on_the_results": {"doubts": ["Bonds other than its own changed too, and the energies include that."]}}}, "SiO₂": {"form": "a layer of SiC₄H₁₂N from SiMe₂(NMe₂)₂, held by Si–O bonds, in place of some of the face's H (SiMe₂(NMe₂)₂ + H* → SiC₄H₁₂N* + C₂H₇N)", "molecules_in_the_cell": 3, "molecules_per_nm2": 2.1, "height_Å": 3.8, "bonds_to_the_face": {"Si–O": {"for_each_molecule": 1.0, "mean_Å": 1.68}}, "share_of_the_face_hidden_from_above": 0.74, "widest_opening_from_above_Å": 4.0, "widest_opening_with_one_missing_Å": 6.1, "face's_protons_left_in_the_cell": {"O–H": 3}, "energy_of_adding_the_first_eV": {"r²SCAN+rVV10": -1.47, "rev-vdW-DF2": -1.4, "optB88-vdW": -1.56, "HSE06-D3(BJ)": -1.49, "ωB97M-V": -1.41, "spread": "0.16 eV (11%)"}, "loss_by_heat": {"equation": "C₄H₁₂NOSi* + H* → C₄H₁₃NOSi", "doubts": ["Some of these results are doubtful; see the notes after them."], "top_eV": {"r²SCAN+rVV10": 2.06, "rev-vdW-DF2": 1.89, "optB88-vdW": 1.96, "HSE06-D3(BJ)": 2.03, "ωB97M-V": 2.03, "spread": "0.17 eV (8%)"}, "reaction_energy_with_the_by_product_in_the_gas_eV": {"r²SCAN+rVV10": 2.52, "rev-vdW-DF2": 2.26, "optB88-vdW": 2.59, "HSE06-D3(BJ)": 2.54, "ωB97M-V": 2.56, "spread": "0.33 eV (13%)"}, "vibrations": "calculated", "log10_rate_per_molecule_per_second": {"r²SCAN+rVV10": [-11.2, -6.6, -3.4], "rev-vdW-DF2": [-9.2, -4.9, -2.0], "optB88-vdW": [-10.5, -5.7, -2.6], "HSE06-D3(BJ)": [-10.9, -6.3, -3.2], "ωB97M-V": [-10.9, -6.3, -3.2], "spread": [2.0, 1.4]}, "notes_on_the_results": {"doubts": ["Another proposed path, which might be lower, came to nothing in DFT.", "A path with a saddle 0.22 eV lower was passed over, for its poorer product or its other stages.", "The layer is crowded, in that its weakest molecule gains 0.5 eV less than a lone one in r²SCAN+rVV10. Any one molecule's loss can relieve that, so a fast loss may only thin the layer."]}}, "loss_by_H₂": {"equation": "C₄H₁₂NSi* + H₂ → C₄H₁₃NSi + H*", "doubts": ["Some of these results are doubtful; see the notes after them."], "top_eV": {"r²SCAN+rVV10": 2.58, "rev-vdW-DF2": 2.46, "optB88-vdW": 2.59, "HSE06-D3(BJ)": 2.54, "ωB97M-V": 2.76, "spread": "0.30 eV (12%)"}, "reaction_energy_with_the_by_product_in_the_gas_eV": {"r²SCAN+rVV10": 1.38, "rev-vdW-DF2": 1.21, "optB88-vdW": 1.52, "HSE06-D3(BJ)": 1.34, "ωB97M-V": 1.49, "spread": "0.31 eV (22%)"}, "vibrations": "calculated", "log10_rate_per_molecule_per_second": {"r²SCAN+rVV10": [-27.7, -21.8, -17.7], "rev-vdW-DF2": [-26.4, -20.7, -16.8], "optB88-vdW": [-27.9, -21.9, -17.8], "HSE06-D3(BJ)": [-27.3, -21.4, -17.4], "ωB97M-V": [-30.0, -23.6, -19.2], "spread": [3.6, 2.9, 2.4]}, "notes_on_the_results": {"doubts": ["The layer is crowded, in that its weakest molecule gains 0.5 eV less than a lone one in r²SCAN+rVV10. Any one molecule's loss can relieve that, so a fast loss may only thin the layer."]}}}}, "precursor_on_a_full_layer": {"SiO₂": {"cell": "1.45 nm², with 152 atoms in the slab and its layer, 1×1 k-points and a cutoff of 540 eV", "doubts": ["Some of these results are doubtful; see the notes after them."], "whole_molecule": {"held_by": "no bond or hydrogen bond, going by distances", "shortest_distances_Å": {"its H to the face's O": 2.47}, "height_of_its_Ru_above_the_undisturbed_layer's_highest_heavy_atom_Å": 1.4, "bader_charge_of_the_bound_molecule_e": -0.01, "binding_energy_eV": {"r²SCAN+rVV10": -0.78, "rev-vdW-DF2": -0.72, "optB88-vdW": -1.02, "HSE06-D3(BJ)": -0.8, "ωB97M-V": -0.83, "spread": "0.30 eV (38%)"}, "vibrations": "estimated", "desorption": {"log10_prefactor_per_second_at_250_C": 17.9, "log10_rate_constant_per_second": {"r²SCAN+rVV10": [11.5, 12.5], "rev-vdW-DF2": [10.7, 12.1, 13.0], "optB88-vdW": [7.2, 9.2, 10.6], "HSE06-D3(BJ)": [9.7, 11.3, 12.4], "ωB97M-V": [9.3, 11.0, 12.1]}}}, "log10_rate_of_the_fastest_reaction_per_site_per_second": {"r²SCAN+rVV10": [-21.5, -17.7, -15.2], "rev-vdW-DF2": [-23.5, -19.5, -16.7], "optB88-vdW": [-18.7, -15.5, -13.4], "HSE06-D3(BJ)": [-24.6, -20.4, -17.5], "ωB97M-V": [-21.8, -18.1, -15.6], "spread": [5.9, 4.9, 4.1]}, "notes_on_the_results": {"doubts": ["D3's coefficients for Ru switch near these structures, by a step of about 0.12 eV for each such atom, so HSE06-D3(BJ)'s values are less sure."]}}}, "precursor_on_a_layer_with_one_molecule_missing": {"SiO₂": {"cell": "1.45 nm², with 135 atoms in the slab and its layer, 1×1 k-points and a cutoff of 540 eV", "doubts": ["Some of these results are doubtful; see the notes after them."], "whole_molecule": {"held_by": "no bond or hydrogen bond, going by distances", "shortest_distances_Å": {"its H to the face's Si": 2.94}, "height_of_its_Ru_above_the_undisturbed_layer's_highest_heavy_atom_Å": 0.4, "bader_charge_of_the_bound_molecule_e": 0.0, "binding_energy_eV": {"r²SCAN+rVV10": -0.77, "rev-vdW-DF2": -0.72, "optB88-vdW": -1.02, "HSE06-D3(BJ)": -0.83, "ωB97M-V": -0.84, "spread": "0.30 eV (39%)"}, "vibrations": "estimated", "desorption": {"log10_prefactor_per_second_at_250_C": 17.9, "log10_rate_constant_per_second": {"r²SCAN+rVV10": [11.6, 12.6], "rev-vdW-DF2": [10.7, 12.1, 13.0], "optB88-vdW": [7.1, 9.2, 10.6], "HSE06-D3(BJ)": [9.3, 11.0, 12.1], "ωB97M-V": [9.2, 10.9, 12.0]}}}, "fastest_reaction_by_r²SCAN+rVV10_at_250_C": {"equation": "O–H* + RuCpEt(CO)₂ → O–Ru(C₅H₅)(CO)₂* + C₂H₆", "sort": "exchange of its Et with the face's O–H", "lengths_at_its_top_Å": {"O–H, parting": 1.4, "Ru–C, parting": 2.42, "H–C, forming": 1.32, "Ru–O, forming": 2.97}, "barrier_eV": {"r²SCAN+rVV10": 1.94, "rev-vdW-DF2": 1.94, "optB88-vdW": 1.87, "HSE06-D3(BJ)": 1.97, "ωB97M-V": 1.85, "spread": "0.12 eV (6%)"}, "top_eV": {"r²SCAN+rVV10": 1.17, "rev-vdW-DF2": 1.22, "optB88-vdW": 0.85, "HSE06-D3(BJ)": 1.13, "ωB97M-V": 1.01, "spread": "0.37 eV (32%)"}, "reaction_energy_with_the_by_product_in_the_gas_eV": {"r²SCAN+rVV10": -0.32, "rev-vdW-DF2": -0.23, "optB88-vdW": -0.55, "HSE06-D3(BJ)": -0.4, "ωB97M-V": -0.58, "spread": "0.35 eV (109%)"}, "desorption_barrier_of_the_by_product_eV": {"r²SCAN+rVV10": 0.25, "rev-vdW-DF2": 0.24, "optB88-vdW": 0.38, "HSE06-D3(BJ)": 0.25, "ωB97M-V": 0.25, "spread": "0.14 eV (56%)"}, "vibrations": "estimated", "log10_prefactor_per_second_at_250_C": 12.3, "notes_on_the_results": {"doubts": ["The search met a form of the layer that lies 0.30 eV below the one that it was given, and its energies count from that."]}}, "log10_rate_of_the_fastest_reaction_per_site_per_second": {"r²SCAN+rVV10": [-15.2, -12.6, -10.9], "rev-vdW-DF2": [-15.9, -13.2, -11.3], "optB88-vdW": [-11.4, -9.6, -8.3], "HSE06-D3(BJ)": [-14.8, -12.3, -10.6], "ωB97M-V": [-13.3, -11.1, -9.6], "spread": [4.5, 3.6, 3.0]}, "other_reactions": [{"equation": "O–H* + RuCpEt(CO)₂ → O–RuEt(CO)₂* + CpH", "r²SCAN+rVV10": {"reaction_energy_with_the_by_product_in_the_gas_eV": 0.68}, "notes_on_the_results": {"doubts": ["The search met a form of the layer that lies 0.30 eV below the one that it was given, and its energies count from that."]}}, {"equation": "[C₄H₁₂NSi]* + RuCpEt(CO)₂ → [C₄H₁₂NSi]Ru(C₅H₅)Et(CO)* + CO, where the inhibitor's group is in square brackets", "doubts": ["Some of these results are doubtful; see the notes after them."], "r²SCAN+rVV10": {"reaction_energy_with_the_by_product_in_the_gas_eV": 1.34}, "notes_on_the_results": {"doubts": ["Its saddle wasn't followed down to the reactants and the products.", "The search met a form of the layer that lies 0.30 eV below the one that it was given, and its energies count from that."]}}], "notes_on_the_results": {"doubts": ["The search met a form of the layer that lies 0.30 eV below the one that it was given, and its energies count from that.", "D3's coefficients for Ru switch near these structures, by a step of about 0.10 eV for each such atom, so HSE06-D3(BJ)'s values are less sure."]}}}, "comparison": {"about": "These are calculated steps on ideal slabs, and no forecast of whether or where a film grows, even where the methods agree. A rule that we built on such steps called 22 of 50 published cases of selective deposition rightly (44%), where always saying “no selectivity” gets 25. What follows comes from the same states as the rates above. The precursor's uptake is how often an empty site gains it for at least a second. Where the bound molecule stays that long, every collision is assumed to count, less any that a calculated saddle before that state turns back. Otherwise it's the collisions times the chance of its likeliest reaction that leaves its central atom there. It has a range where a product can fall back or carry that atom off, or where the whole molecule, if it ignored its neighbours, would fill most sites but leaves within a second, as the further step that uses that state up takes a second or no time. Where r²SCAN+rVV10 has a by-product leave within that second, its calculated exit is the further step, and gives no range. By our own criterion the inhibitor stays where a lone molecule takes the layer's form within 100 s at 100 Pa, and then can't return to the gas within a second. A form that loses an H to a metal, or an acidic one to a bare metallic nitride's N or a metal's adsorbed O (whose hop to the metal is assumed), stays instead unless it's over 0.2 eV uphill in free energy, with that H adsorbed or gone as H₂ at 0.1 Pa, and always where we lack the H's energy. The layer is then taken to be complete, unless heat removes one of its molecules, or takes one over the top of a scission on a metal (other than a β hydrogen's), within a second, which may only thin it, and the precursor then has no rate. Nor has it where a form that wouldn't last crosses such a top, or loses one of two fragments other than H, sooner than it returns to the gas. Otherwise, where no form stays the surface is taken to be clean, though a few molecules may still break there, and where only another form does, whose layer wasn't calculated, the precursor has no rate. A layer is full by our own cut-off on what a further molecule gains, and a missing molecule's site is as it was before the inhibitor came. Further bonds, cross-links and reactions of a molecule's leftover ligands are left out, and only a few sorts of loss were searched. A form that has given off a by-product is assumed not to return, though on a hydroxylated oxide it might, by taking a neighbouring OH's proton.", "the_inhibitor's_fate": {"TiN(100)": {"note": "These leave out a possible way of decomposing, which wasn't searched.", "r²SCAN+rVV10": ["stays", "stays", "doesn't stay"], "rev-vdW-DF2": ["reacts too slowly to stay", "doesn't stay", "doesn't stay"], "optB88-vdW": ["stays", "stays", "doesn't stay"]}, "SiO₂": {"r²SCAN+rVV10": ["stays", "stays", "stays"], "rev-vdW-DF2": ["stays", "stays", "stays"], "optB88-vdW": ["stays", "stays", "stays"], "HSE06-D3(BJ)": ["stays", "stays", "stays"], "ωB97M-V": ["stays", "stays", "stays"]}}, "log10_of_the_precursor's_uptake_on_TiN(100)_over_that_on_SiO₂": {"without the inhibitor": {"r²SCAN+rVV10": [6.3, "4.7 to 6.1", "4.1 to 5.6"], "rev-vdW-DF2": ["2.7 to 4.8", "2.4 to 3.5"], "optB88-vdW": ["2.0 to 3.1", 1.8]}}, "at_250_C": {"the inhibitor": "By r²SCAN+rVV10, on TiN(100) the inhibitor stays, and on SiO₂ it stays. On TiN(100) the layer may decompose far sooner than calculated, by a scission that wasn't searched. On TiN(100) each of its molecules keeps a reactive group on its Si, whose further reactions are left out. On SiO₂ one more molecule would still lower the free energy, by up to 0.5 eV, so a real layer may be denser, and may block better. On SiO₂ each of its molecules keeps a reactive group on its Si, whose further reactions are left out. By rev-vdW-DF2, on TiN(100) it doesn't stay.", "without the inhibitor": "By r²SCAN+rVV10, on TiN(100) the precursor is taken up by reacting (RuCpEt(CO)₂ → Ru(C₅H₅)(CO)₂* + Et*), at about 10^3 s⁻¹, or at about 10^4 s⁻¹ if the whole molecule, which fills most sites but leaves within a second, is used up at once. On TiN(100) that uptake is an empty site's, but most sites hold the whole molecule, and so react at about 10^1 s⁻¹. On SiO₂ the precursor is taken up by reacting (O–H* + RuCpEt(CO)₂ → O–Ru(C₅H₅)(CO)₂* + C₂H₆), at very roughly 10^-2 s⁻¹. On SiO₂ the top is approximate, so the rate is rough. Its calculated uptake is at least tenfold faster on TiN(100) by all 3 methods. It's over 1 s⁻¹ on both by optB88-vdW."}}, "run_times": {"about": "Measured hours of all the calculations that this pair draws on, most of which other records share. A card is a GPU.", "programs": ["dft", "dft", "PET-MAD-S 1.6.0", "dft-python", "simple-dftd3 1.7"], "r²SCAN+rVV10": {"core_hours": 3177.51, "card_hours": 0.57}, "rev-vdW-DF2": {"core_hours": 284.49}, "optB88-vdW": {"core_hours": 269.53}, "HSE06-D3(BJ)": {"core_hours": 42.21, "card_hours": 0.14}, "ωB97M-V": {"core_hours": 235.31, "card_hours": 0.29}, "searches, and other runs": {"core_hours": 1074.31, "card_hours": 0.41}}}